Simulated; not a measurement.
{"formula": "Pd3Pb", "space_group": "Pm-3m", "property": "relaxed structure and ground state", "method": {"name": "r²SCANh", "program": "dft", "in_general": "The crystal is relaxed with density functional theory in a plane-wave PAW code, using r²SCANh, a hybrid of r²SCAN with a tenth of exact exchange, with spin. DFT starts from a learned potential's guess (PET-MAD or PET-OMat) where that lies near the starting structure, and from the starting structure too where the guess goes far. A few collinear magnetic orders are tried wherever a moment survives, and the relaxation keeps the starting symmetry unless such an order lowers it. All this is at 0 K, for perfectly ordered crystals, without zero-point energy, spin–orbit coupling, a Hubbard U or long-range dispersion forces. Here r²SCAN relaxes each crystal first and searches its magnetic orders. r²SCANh then relaxes it again on a coarser k-mesh, and its energy is corrected to the usual mesh by the change that r²SCAN shows between the two. That leaves an error of about 2 meV per atom in an insulator, and up to 20 in a metal. Where both functionals give a crystal no moments and a gap of over 0.15 eV, and r²SCAN shows that the coarser mesh displaces its structure, that is corrected in the same way."}, "notes": ["r²SCANh began from r²SCAN's result, and ran on a coarser k-mesh. Its energy is corrected to the usual mesh by the change that r²SCAN shows between the two, which in a metal leaves it uncertain by 5 to 20 meV per atom."], "structure": {"cell": {"a": 4.061}, "sites": [["Pd", "3c", 0, 0.5, 0.5], ["Pb", "1a", 0, 0, 0]], "relaxed_in": "r²SCANh", "starting_structure": "a measured one from the Crystallography Open Database", "before_relaxation": {"space_group": "Pm-3m", "cell": {"a": 4.014}, "sites": [["Pd", "3c", 0, 0.5, 0.5], ["Pb", "1a", 0, 0, 0]]}}, "values": {"volume_Å3_per_atom": 16.74, "density_g_per_cm3": 13.05, "formation_energy_eV_per_atom": -0.388, "band_gap_eV": 0.0, "magnetic_order": "none"}, "measured": ["Measured at an unlisted temperature: a = 4.014 Å (Zeitschrift für Metallkunde 37, 137, 1946; COD 1538795). Cells that old were often given in kX units, and so may be 0.2% too short. The relaxed volume is 3.5% larger."], "notes_on_the_results": {"notes": ["Relaxed Pd₃Pb: space group Pm-3m, 4 atoms in the primitive cell, 16.74 Å³ per atom, 13.05 g/cm³", "Neighbours: Pd has 8 Pd at 2.87 Å and 4 Pb at 2.87 Å [cuboctahedron]. Pb has 12 Pd at 2.87 Å [cuboctahedron].", "Formation energy: −0.388 eV per atom, from fcc Pd (space group Fm-3m, ferromagnetic in the lowest state that our search found in r²SCANh, unlike the real metal) and fcc Pb (space group Fm-3m).", "Magnetism: no moments. No lower state with moments came from a search in r²SCAN, or from a start with high spins in r²SCANh.", "r²SCAN had relaxed the crystal to 16.87 Å³ per atom.", "Band gap (r²SCANh): none, so it is a metal."]}, "run_times": {"this_calculation": ["r²SCAN single point, 6 runs (4 atoms): from 2 s (500 k-points, light settings) to 6 s (3,456 k-points) on 4 vCPUs (AMD EPYC), summing to 20 s.", "r²SCAN relaxation, 2 runs (4 atoms): 9 s (9×9×9 k-mesh, 5 steps) and 9 s (3,456 k-points, 2 steps) on 4 vCPUs (AMD EPYC).", "r²SCANh single point, 3 runs (4 atoms, 500 k-points): from 14 s to 1.9 min (spin-polarised) on 16 vCPUs, summing to 2.9 min.", "r²SCANh relaxation (4 atoms, 500 k-points, 4 steps): 92 s on 16 vCPUs (AMD EPYC).", "Together these used 73 vCPU-minutes."]}}